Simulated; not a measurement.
{"formula": "C2H12F6N2O6P2U2", "space_group": "P-1", "property": "orbital make-up of the electronic states", "method": {"name": "r²SCAN+rVV10, with Löwdin's projections of the states", "program": "our DFT code", "known_error": "In our tests on 61 crystals, our DFT code and VASP agreed within 0.05 eV on a centre and 1 point on a share nine times in ten, but another choice of orbitals often changes a share by 10 to 60% of itself, and typically moves a centre by 0.1 eV, or by 0.3 for an early metal's d and 0.7 for a metal's p."}, "notes": ["Our DFT code projects the states on free atoms' orbitals, made orthogonal by Löwdin's method, and our own script averages over energy, so counts and shares are approximate.", "A shell's centre is the mean energy of the middle 80% of its filled states, over all its element's atoms, and its marks are the means around their 10% and 90% points. Its count includes its share of the bonds, so a formally empty shell has one too.", "Energies are from the valence-band top, and states are counted down to −12 eV. A shell may have gaps between its marks, so its centre is a mean and needn't be a level. Weight in a distant band can pull a mark far out, and the centre too.", "In reality the 5f states of U are much changed by spin–orbit coupling and by correlation, which are left out, so their figures are only a rough guide.", "The shares of the highest filled and the lowest empty state are means over any states that are degenerate with them. Those within 0.3 eV can differ, since a flatter band nearby can outweigh that state.", "The rest of the states lies in shells that aren't named, such as most elements' outer s, or in no orbital, as between the atoms. Most metals' empty p shells aren't projected on, so their neighbours' counts and shares take in part of that weight.", "The d shell of U is wide enough to take in part of the neighbours' states, so its weight in the filled states can be too high.", "The remaining notes are on the crystal's structure and ground state.", "A partly filled 5f shell has several states in r²SCAN, and a calculation can end in one that is up to 0.1 eV per atom above the lowest, with another gap and another ranking of the magnetic orders.", "The ground state's moments on uranium are the spins alone, without the orbital moments that spin–orbit coupling brings. The real moments on uranium, and their order, may be quite different, or they may vanish.", "r²SCAN puts the filled 5f levels of uranium too high and the empty ones too low, so the real gap may be much wider than r²SCAN's.", "With spin–orbit coupling a gap in r²SCAN+rVV10 is usually too narrow, so it needn't be nearer the real one than the gap without.", "r²SCAN+rVV10 can choose the wrong magnetic order, or give one to a crystal that really has none."], "caution": "Some of these results are doubtful; see the notes after them.", "structure": {"cell": {"a": 6.305, "b": 7.205, "c": 7.768, "alpha": 90.41, "beta": 106.42, "gamma": 110.98}, "sites": [["N", "2i", 0.0955, 0.4336, 0.3087], ["H", "2i", -0.05, 0.2752, 0.4973], ["H", "2i", 0.0135, 0.3168, 0.2067], ["H", "2i", 0.1192, 0.5663, 0.2529], ["H", "2i", 0.2323, 0.6141, 0.6502], ["H", "2i", 0.2639, 0.4394, 0.3755], ["H", "2i", 0.3766, 0.1069, 0.4382], ["U", "2i", 0.4126, 0.2249, 0.8939], ["C", "2i", 0.0522, 0.5921, 0.5683], ["P", "2i", 0.2315, 0.0023, 0.2676], ["O", "2i", 0.0232, 0.0787, 0.7214], ["O", "2i", 0.2634, 0.156, 0.1329], ["O", "2i", 0.3115, 0.8321, 0.2356], ["F", "2i", 0.2805, 0.4904, 0.9556], ["F", "2i", 0.3128, 0.879, 0.8835], ["F", "2i", 0.4185, 0.3893, 0.6597]], "relaxed_in": "r²SCAN+rVV10", "starting_structure": "a measured one from the Crystallography Open Database"}, "values": {"filled_shells": {"N 2p": {"electrons_per_atom": 3.6, "centre_eV": -9.17, "lower_mark_eV": -10.4, "upper_mark_eV": -6.2}, "H 1s": {"electrons_per_atom": 0.6, "centre_eV": -7.42, "lower_mark_eV": -10.3, "upper_mark_eV": -3.7}, "U 6d": {"electrons_per_atom": 1.2, "centre_eV": -6.26, "lower_mark_eV": -8.2, "upper_mark_eV": -4.1}, "U 5f": {"electrons_per_atom": 2.6, "centre_eV": -1.19, "lower_mark_eV": -5.6, "upper_mark_eV": -0.1}, "C 2p": {"electrons_per_atom": 2.8, "centre_eV": -6.81, "lower_mark_eV": -10.1, "upper_mark_eV": -4.5}, "P 3p": {"electrons_per_atom": 1.4, "centre_eV": -7.4, "lower_mark_eV": -9.3, "upper_mark_eV": -5.4}, "O 2p": {"electrons_per_atom": 4.9, "centre_eV": -4.85, "lower_mark_eV": -8.0, "upper_mark_eV": -3.1}, "F 2p": {"electrons_per_atom": 5.5, "centre_eV": -5.26, "lower_mark_eV": -6.5, "upper_mark_eV": -4.3}}, "shares_within_0.3_eV_of_the_valence_band_top_percent": {"U 5f": 93, "F 2p": 3, "O 2p": 2, "the rest": 1}, "shares_within_0.3_eV_of_the_conduction_band_bottom_percent": {"U 5f": 91, "F 2p": 3, "O 2p": 2, "U 6d": 1, "the rest": 1}, "shares_of_the_highest_filled_state_percent": {"U 5f": 89, "F 2p": 5, "O 2p": 3, "the rest": 1}, "shares_of_the_lowest_empty_state_percent": {"U 5f": 92, "F 2p": 3, "O 2p": 2, "U 6d": 1, "the rest": 1}, "other_spins_edge_below_the_valence_band_top_eV": 2.87, "other_spins_edge_above_the_conduction_band_bottom_eV": 0.95, "top_and_bottom_have_opposite_spins": false}, "ground_state": {"method": "r²SCAN+rVV10", "program": "our DFT code", "energy_above_hull_meV_per_atom": 40, "magnetic_order": "ferromagnetic", "kind_of_order_is_decided_in_this_method": false}, "notes_on_the_results": {"notes": ["What a shell has below the lowest energy that is counted, as in the 2s bands of N, O and F, is left out, so its count can be short. That limit may run through a band here, so the marks and centres of N 2p, H 1s and C 2p may depend on it.", "The remaining notes are on the crystal's structure and ground state.", "The magnetic order is undecided, since the lowest states are too close to rank with confidence.", "The gap depends on the order: in r²SCAN+rVV10 and on the same k-points, another state, with opposed spins and no net moment, has a gap that is 0.05 eV wider."]}, "run_times": {"this_property": ["Our DFT code, r²SCAN+rVV10 single point with density of states (32 atoms, 100 k-points, 720-point k-mesh for the density of states, spin-polarised): 7.0 min on 16 vCPUs (AMD EPYC)."]}}